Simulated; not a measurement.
{"formula": "Sc2V2O7", "space_group": "P-1", "property": "phonon spectrum", "method": {"name": "harmonic phonons by finite displacements in r²SCAN+U", "program": "The DFT code for the forces and phonopy 4.13 for the interpolation, with our own scripts for the force constants and sums", "known_error": "In our tests of r²SCAN on magnetic insulators, mostly with a U, the highest optical frequency at Γ, without any longitudinal shift, was typically 1% from the measured one and at worst 35% (17 crystals), and the entropy, which lacks the spins' part, up to 22% too low (4)."}, "notes": ["The force constants are from frozen waves at 8 distinct wavevectors, on a superlattice that is at least 10 Å across.", "The LO–TO splitting is from Born charges and ε∞ found by perturbation theory with PBEsol+U, on the crystal as relaxed in PBEsol+U, with a U of 2.4 eV on V, so the longitudinal modes and the highest frequency are less sure than the rest.", "The optical frequencies at Γ are without the shift of the longitudinal modes.", "The sums over the modes are given whether or not the crystal survives to each temperature, and leave out anharmonicity, thermal expansion and the spins' part.", "An instability between the calculated wavevectors could be missed, as could a weak one to a uniform strain.", "The Debye temperature is that of a Debye spectrum with the same mean frequency, and can lie far from the usual one, which rests on the sound waves.", "Wavevectors q are in the reciprocal axes of the conventional cell.", "The remaining notes are on the crystal's structure and ground state.", "The crystal's structure is within 0.1 Å of space group C2/m.", "r²SCAN+U can choose the wrong magnetic order, or give one to a crystal that really has none.", "A U can give moments to a compound with one d electron that really has none, as it does the metal SrVO₃, and VO₂, whose ions really pair.", "With a U, an order of the d orbitals can distort a crystal far more than it really does."], "caution": "Some of these results are doubtful; see the notes after them.", "structure": {"cell": {"a": 5.447, "b": 7.076, "c": 7.827, "alpha": 86.2, "beta": 80.23, "gamma": 70.53}, "sites": [["Sc", "2i", 0.1848, 0.3424, 0.3426], ["Sc", "2i", 0.1885, 0.8442, 0.844], ["V", "2i", 0.2446, 0.8229, 0.4329], ["V", "2i", 0.2501, 0.3244, 0.9248], ["O", "2i", 0.0671, 0.0802, 0.3502], ["O", "2i", 0.0769, 0.5773, 0.8485], ["O", "2i", 0.0999, 0.6301, 0.4247], ["O", "2i", 0.1058, 0.1284, 0.9308], ["O", "2i", 0.44, 0.2981, 0.0982], ["O", "2i", 0.446, 0.8003, 0.5975], ["O", "2i", 0.4974, 0.7522, 0.2502]], "relaxed_in": "r²SCAN+U (U = 1 eV on V)", "starting_structure": "a calculated one from the Materials Project"}, "values": {"has_imaginary_modes": false, "highest_frequency_cm-1": 852, "optical_frequencies_at_gamma_cm-1": [104, 114, 124, 128, 130, 164, 187, 190, 196, 198, 199, 201, 208, 217, 219, 224, 234, 253, 255, 263, 286, 292, 307, 309, 318, 327, 333, 339, 341, 344, 347, 356, 366, 366, 384, 392, 396, 404, 410, 412, 414, 433, 437, 453, 454, 458, 477, 484, 502, 514, 518, 583, 609, 630, 639, 662, 675, 721, 723, 764, 766, 807, 809], "highest_longitudinal_frequency_at_gamma_cm-1": 836, "frequencies_at_zone_boundary_cm-1": {"q = (0, 1/2, 1/2)": [69, 80, 96, 112, 120, 135, 135, 150, 155, 167, 169, 192, 195, 195, 197, 200, 224, 241, 248, 252, 255, 259, 263, 275, 278, 293, 308, 310, 315, 336, 344, 351, 354, 355, 362, 367, 368, 372, 376, 399, 407, 415, 418, 420, 445, 448, 452, 462, 465, 482, 502, 504, 552, 576, 613, 619, 661, 663, 675, 703, 716, 722, 770, 784, 788, 851], "q = (1/2, 0, 0)": [73, 80, 96, 111, 120, 141, 144, 150, 154, 161, 167, 171, 190, 195, 197, 203, 222, 228, 243, 249, 255, 259, 273, 276, 279, 292, 294, 318, 325, 335, 335, 348, 355, 356, 368, 368, 376, 390, 397, 406, 412, 415, 421, 423, 439, 445, 452, 456, 462, 466, 494, 521, 538, 552, 575, 605, 612, 660, 675, 717, 720, 736, 766, 789, 805, 811], "q = (0, 0, 1/2)": [79, 81, 81, 91, 105, 108, 141, 152, 156, 171, 180, 182, 183, 185, 200, 210, 219, 223, 224, 226, 247, 254, 264, 273, 286, 288, 311, 318, 330, 338, 342, 344, 346, 349, 362, 370, 372, 374, 400, 400, 417, 422, 437, 439, 455, 455, 458, 462, 466, 474, 484, 506, 551, 562, 614, 620, 652, 659, 686, 692, 706, 716, 770, 778, 810, 812], "q = (0, 1/2, 0)": [81, 82, 90, 95, 112, 114, 145, 158, 168, 171, 176, 182, 196, 206, 210, 221, 222, 228, 236, 239, 249, 251, 271, 276, 292, 301, 312, 321, 330, 336, 340, 340, 340, 348, 364, 365, 382, 386, 389, 391, 404, 407, 423, 423, 443, 443, 453, 457, 463, 463, 475, 498, 540, 542, 599, 600, 624, 639, 704, 705, 742, 745, 775, 791, 814, 829], "q = (1/2, 1/2, 0)": [91, 96, 112, 116, 133, 141, 154, 156, 167, 171, 178, 179, 191, 191, 204, 210, 224, 228, 247, 251, 260, 262, 265, 269, 271, 281, 306, 314, 331, 337, 345, 345, 353, 358, 364, 364, 373, 378, 392, 394, 418, 426, 429, 433, 437, 455, 460, 461, 466, 468, 490, 501, 504, 513, 581, 594, 615, 616, 702, 708, 728, 736, 800, 800, 810, 814], "q = (1/2, 0, 1/2)": [93, 95, 120, 128, 129, 130, 143, 149, 152, 158, 168, 177, 194, 194, 204, 205, 212, 223, 242, 246, 248, 254, 271, 283, 285, 286, 313, 318, 322, 330, 333, 336, 348, 353, 353, 363, 371, 378, 394, 401, 409, 418, 434, 437, 451, 451, 457, 459, 477, 488, 495, 500, 581, 583, 604, 605, 648, 650, 657, 657, 745, 752, 782, 790, 794, 803], "q = (1/2, 1/2, 1/2)": [104, 113, 116, 118, 129, 129, 137, 141, 165, 168, 192, 194, 198, 202, 203, 204, 225, 236, 242, 244, 250, 254, 267, 283, 287, 291, 309, 315, 318, 333, 339, 342, 348, 362, 363, 364, 369, 382, 383, 392, 405, 414, 432, 438, 454, 455, 456, 457, 475, 480, 484, 512, 528, 536, 598, 618, 633, 638, 671, 697, 739, 766, 768, 807, 812, 818]}, "dispersion_cm-1": {"(ζ, 0, 0)": {"ζ = 0": [0, 0, 0, 104, 114, 124, 128, 130, 164, 190, 190, 196, 198, 199, 203, 208, 217, 224, 224, 234, 253, 255, 264, 287, 292, 307, 310, 318, 331, 339, 341, 344, 346, 347, 356, 366, 371, 384, 392, 399, 410, 412, 414, 433, 437, 445, 454, 458, 476, 482, 502, 505, 518, 533, 606, 609, 636, 662, 675, 713, 723, 726, 764, 769, 807, 809], "ζ = 1/4*": [49, 72, 92, 107, 119, 123, 138, 150, 161, 168, 171, 174, 187, 194, 200, 214, 218, 227, 235, 238, 246, 255, 272, 280, 283, 302, 306, 329, 331, 336, 340, 343, 349, 350, 357, 364, 374, 381, 382, 394, 412, 420, 426, 440, 444, 450, 452, 457, 468, 474, 488, 513, 535, 542, 584, 600, 618, 668, 675, 714, 721, 736, 746, 800, 804, 811], "ζ = 1/2": [73, 80, 96, 111, 120, 141, 144, 150, 154, 161, 167, 171, 190, 195, 197, 203, 222, 228, 243, 249, 255, 259, 273, 276, 279, 292, 294, 318, 325, 335, 335, 348, 355, 356, 368, 368, 376, 390, 397, 406, 412, 415, 421, 423, 439, 445, 452, 456, 462, 466, 494, 521, 538, 552, 575, 605, 612, 660, 675, 717, 720, 736, 766, 789, 805, 811]}, "(0, ζ, 0)": {"ζ = 0": [0, 0, 0, 104, 114, 124, 128, 130, 164, 187, 190, 196, 198, 199, 201, 209, 217, 223, 224, 234, 253, 255, 268, 287, 291, 307, 310, 318, 331, 339, 340, 344, 344, 347, 356, 366, 368, 386, 392, 402, 409, 412, 414, 433, 437, 438, 454, 458, 476, 477, 486, 502, 518, 522, 609, 624, 638, 662, 675, 711, 723, 761, 764, 790, 809, 810], "ζ = 1/4*": [43, 51, 96, 100, 114, 119, 120, 138, 166, 175, 186, 189, 197, 208, 210, 215, 221, 226, 233, 235, 250, 251, 266, 282, 292, 307, 309, 316, 327, 336, 340, 341, 345, 348, 367, 370, 373, 380, 392, 394, 404, 412, 420, 435, 437, 442, 445, 456, 470, 473, 478, 502, 521, 543, 602, 615, 620, 655, 689, 710, 731, 754, 771, 790, 810, 822], "ζ = 1/2": [81, 82, 90, 95, 112, 114, 145, 158, 168, 171, 176, 182, 196, 206, 210, 221, 222, 228, 236, 239, 249, 251, 271, 276, 292, 301, 312, 321, 330, 336, 340, 340, 340, 348, 364, 365, 382, 386, 389, 391, 404, 407, 423, 423, 443, 443, 453, 457, 463, 463, 475, 498, 540, 542, 599, 600, 624, 639, 704, 705, 742, 745, 775, 791, 814, 829]}, "(0, 0, ζ)": {"ζ = 0": [0, 0, 0, 104, 114, 124, 128, 130, 164, 190, 192, 196, 198, 199, 201, 208, 217, 220, 225, 234, 253, 255, 267, 287, 292, 307, 315, 318, 329, 339, 341, 344, 347, 356, 357, 366, 370, 386, 392, 396, 409, 412, 414, 433, 437, 446, 454, 458, 476, 483, 484, 502, 518, 572, 606, 609, 637, 662, 673, 675, 723, 758, 764, 768, 807, 809], "ζ = 1/4*": [41, 47, 83, 105, 112, 113, 114, 142, 170, 175, 186, 188, 194, 197, 200, 207, 220, 222, 224, 241, 247, 251, 264, 276, 283, 299, 311, 322, 334, 335, 337, 339, 348, 355, 361, 368, 375, 385, 389, 403, 410, 416, 423, 443, 444, 451, 454, 459, 476, 480, 482, 505, 529, 569, 608, 622, 630, 666, 680, 684, 712, 738, 764, 778, 810, 810], "ζ = 1/2": [79, 81, 81, 91, 105, 108, 141, 152, 156, 171, 180, 182, 183, 185, 200, 210, 219, 223, 224, 226, 247, 254, 264, 273, 286, 288, 311, 318, 330, 338, 342, 344, 346, 349, 362, 370, 372, 374, 400, 400, 417, 422, 437, 439, 455, 455, 458, 462, 466, 474, 484, 506, 551, 562, 614, 620, 652, 659, 686, 692, 706, 716, 770, 778, 810, 812]}}, "density_of_states": {"bin_width_cm-1": 50, "percent_of_modes": [0, 4, 7, 10, 10, 8, 11, 11, 8, 9, 3, 3, 4, 3, 4, 4, 3, 0]}, "mean_frequency_cm-1": 378, "mean_frequency_by_element_cm-1": {"Sc": 269, "V": 344, "O": 419}, "debye_temperature_of_the_mean_frequency_K": 725, "widest_gap_cm-1": 0, "zero_point_energy_meV_per_atom": 70.3, "vibrational_free_energy_meV_per_atom": {"50 K": 70, "100 K": 69, "200 K": 62, "298 K": 47, "600 K": -33, "1000 K": -194}, "vibrational_entropy_J_per_K_mol_atoms": {"50 K": 0.8, "100 K": 3.6, "200 K": 10.9, "298 K": 17.5, "600 K": 32.3, "1000 K": 44.4}, "isochoric_heat_capacity_J_per_K_mol_atoms": {"50 K": 2.0, "100 K": 6.7, "200 K": 14.5, "298 K": 18.7, "600 K": 23.0, "1000 K": 24.2}, "isochoric_specific_heat_at_298_K_J_per_g_K": 0.676, "mean_on_site_force_constant_N_per_m": {"Sc": 229, "V": 469, "O": 204}, "rms_displacement_along_one_axis_at_298_K_Å": null, "rms_displacement_along_one_axis_at_0_K_Å": null, "rms_displacement_by_axis_at_298_K_Å": null}, "ground_state": {"method": "r²SCAN+U", "program": "dft", "energy_above_hull_meV_per_atom": 17, "magnetic_order": "ferromagnetic", "kind_of_order_is_decided_in_this_method": false}, "notes_on_the_results": {"notes": ["No mode is imaginary at the wavevectors that were calculated. Between them the interpolation dips to 13i cm⁻¹ in a few modes, which is probably its own error.", "The zone's boundary is listed only where a wave doubles the cell. The softest mode there has 91% of its kinetic energy on O. O moves furthest.", "The spectrum has no gap wider than 6 cm⁻¹.", "The displacements are unsettled and may be far off, and the sums at 50 to 200 K are less sure than the rest, since they rest on the longest waves, which the interpolation makes too soft.", "The forces are those of its calculated ferromagnetic order at 0 K.", "Its d or f orbitals are ordered, and how its modes split depends on which of their states the search found.", "The dispersion's lines are in the reciprocal axes of the conventional cell, and run from Γ up to the wave that doubles the primitive cell. A point with * is interpolated, which is least sure for the lowest branches, and can make a real mode imaginary. At ζ = 0 the longitudinal modes have their shift for that direction. Here the interpolation may well make the lowest modes too soft.", "The remaining notes are on the crystal's structure and ground state.", "The crystal's relaxation began in space group C2/m with 11 atoms in the primitive cell, and didn't keep that symmetry.", "Learned potentials relaxed some other structures of this formula and put them higher, and DFT didn't calculate them, so one may still be lower."]}, "run_times": {"this_property": ["r²SCAN+U single point, 100 runs (44 atoms, 120 k-points, spin-polarised): 2.5 to 9.1 min each on 16 vCPUs, summing to 7.4 h.", "r²SCAN+U single point, 198 runs (88 atoms, 60 k-points, spin-polarised): 4.3 to 9.1 min each on 32 vCPUs, summing to 19 h.", "PBEsol+U single point, 4 runs (spin-polarised): from 21 s (22 atoms, 160 k-points) to 64 s (44 atoms, 96 k-points) on 16 vCPUs (AMD EPYC), summing to 2.2 min.", "PBEsol+U search for the lowest filling of the orbitals (44 atoms, 8 k-points, spin-polarised, light settings): 2.6 min on 16 vCPUs (AMD EPYC).", "PBEsol+U relaxation, 2 runs (44 atoms, spin-polarised): 55 s (80 k-points, 2 steps) and 89 s (36 k-points, 9 steps) on 16 vCPUs (AMD EPYC).", "PBEsol+U single point with band energies, 2 runs (22 atoms, 160 k-points, spin-polarised): 29 s (bands at 60 k-points) and 47 s (bands at 247 k-points) on 16 vCPUs (AMD EPYC).", "PBEsol+U DFPT permittivity and Born charges with their ground state (22 atoms, 90 k-points, 384-point k-mesh for the field's response in a reduced basis, spin-polarised): 11 min on 32 vCPUs (AMD EPYC).", "phonopy, phonon spectrum and thermal properties from given force constants (22 atoms): 10 s on 4 vCPUs (AMD EPYC).", "phonopy, phonon density of states from given force constants (22 atoms): 4 s on 4 vCPUs (AMD EPYC).", "phonopy, phonon dispersion from given force constants (22 atoms): 2 s on 4 vCPUs (AMD EPYC).", "Together these used 725 vCPU-hours."]}}